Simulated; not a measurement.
{"formula": "BaFe2In9", "space_group": "P6/mmm", "property": "Bader charges", "method": {"name": "r²SCAN, with Bader's analysis of the density", "program": "our DFT code", "known_error": "In our tests on over 100 crystals, our DFT code's and VASP's mean charges of an element differed by 0.01 e in the median, and by about 0.3 e at most, in perchlorates, where our DFT code's match a calculation with all the electrons."}, "notes": ["Sites are numbered by element in the order of the structure's list, and are given only where an element's atoms differ by 0.05 e or more.", "A Bader charge is not an oxidation state: in a salt it's usually smaller, and in an alloy it also counts how the atoms share the space.", "Our own script averages the atoms' charges, and gives any maximum of the density on a bond between two like atoms of a non-metal or metalloid to those atoms.", "Electrons between the atoms, as in an electride, count as an atom's unless the density has a maximum there.", "The remaining notes are on the crystal's structure and ground state.", "r²SCAN puts the magnetic metals Cr, Fe and Co too low in energy beside many of their compounds, so one that has been made can seem unstable, most of all where that element is among its competing phases.", "r²SCAN can give a metal moments that are too large, or that the real one lacks, and can choose the wrong order."], "structure": {"cell": {"a": 8.917, "c": 4.264}, "sites": [["Ba", "1a", 0, 0, 0], ["Fe", "2c", "1/3", "2/3", 0], ["In", "3f", 0.5, 0, 0], ["In", "6m", 0.2075, 0.415, 0.5]], "relaxed_in": "r²SCAN", "starting_structure": "a calculated one from the Alexandria database"}, "values": {"mean_charges_e": {"Ba": 1.27, "Fe": -0.22, "In": -0.09}, "charges_of_unlike_sites_e": {"In1": -0.01, "In2": -0.13}, "mean_basin_volumes_Å3": {"Ba": 31.3, "Fe": 15.5, "In": 25.7}}, "ground_state": {"method": "r²SCAN", "program": "our DFT code", "energy_above_hull_meV_per_atom": 95, "magnetic_order": "antiferromagnetic"}, "run_times": {"this_property": ["Our DFT code, r²SCAN single point with Bader charges (24 atoms, 144 k-points, spin-polarised): 94 s on 16 vCPUs (AMD EPYC)."]}}